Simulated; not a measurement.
{"formula": "CeAsO4", "space_group": "P2_1/c", "property": "electric field gradients and quadrupole couplings", "method": {"name": "r²SCAN+U (U = 1 eV on Ce)", "program": "dft", "known_error": "In our tests on 74 crystals, none a known magnet or with a U, 83 quadrupole couplings lay typically 10% from the measured ones, but small ones can be far off, and in four salts with nearly degenerate d orbitals Fe's Mössbauer splittings were mostly 1.6 to 3 times too large."}, "notes": ["The gradients are for atoms at rest. Vzz is the tensor's principal value of largest size. A coupling is the size of eQVzz/h, for the isotope's tabulated quadrupole moment Q (Stone, IAEA, INDC(NDS)-0833, 2021). A site's number counts its element's sites in the structure's order.", "Spin–orbit coupling is left out, which can move the gradients at and beside Ce. In our tests it moved some heavy elements' by next to nothing, and Bi's in Bi₂Se₃ by over half.", "The gradients are those of the magnetic state, whose order, uneven filling of the orbitals or slight distortion can give a site a gradient or an asymmetry that the structure's symmetry forbids. Where it makes a site's atoms differ, the largest is given. An NQR line leaves out the hyperfine field of that order, which would split it.", "The remaining notes are on the crystal's structure and ground state.", "A real form can lie above another if it is made at high pressure or temperature. DFT can also misrank two forms, as r²SCAN puts rutile above anatase, and hcp Co above bcc.", "In our tests on UO₂, CeO₂ and CeF₃, the gap in r²SCAN+U was about 1 to 3 eV too narrow (against the measured gaps in Chen and Kaltsoyannis, J. Phys. Chem. C 126, 11426, 2022; Lukens et al., Chemical Science, 2023; and Itoh et al., Journal of Luminescence, 2009).", "r²SCAN+U can choose the wrong magnetic order, or give one to a crystal that really has none."], "caution": "The crystal's structure or ground state is in some doubt; see the notes after the results.", "structure": {"cell": {"a": 6.739, "b": 7.185, "c": 8.397, "beta": 126.37}, "sites": [["Ce", "4e", 0.1829, 0.153, 0.2817], ["As", "4e", 0.3115, 0.6632, 0.1971], ["O", "4e", 0.1093, 0.6575, 0.6104], ["O", "4e", 0.1785, 0.0027, 0.7471], ["O", "4e", 0.3443, 0.6085, 0.0178], ["O", "4e", 0.3941, 0.2141, 0.1174]], "relaxed_in": "r²SCAN+U (U = 1 eV on Ce)", "starting_structure": "a measured one from the Crystallography Open Database"}, "values": {"sites": {"Ce": {"Vzz_1e21_V_per_m2": null}, "As": {"Vzz_1e21_V_per_m2": -3.53, "asymmetry": 0.49, "Vzz_axis": "at 34° to its shortest bond (to O)", "isotope": "75As", "quadrupole_coupling_size_MHz": 26.6, "highest_NQR_line_MHz": 13.8}, "O1": {"Vzz_1e21_V_per_m2": 11.4, "asymmetry": 0.14, "isotope": "17O", "quadrupole_coupling_size_MHz": 7.08, "highest_NQR_line_MHz": 2.12}, "O2": {"Vzz_1e21_V_per_m2": 12.4, "asymmetry": 0.15, "isotope": "17O", "quadrupole_coupling_size_MHz": 7.68, "highest_NQR_line_MHz": 2.29}, "O3": {"Vzz_1e21_V_per_m2": 11.4, "asymmetry": 0.1, "isotope": "17O", "quadrupole_coupling_size_MHz": 7.04, "highest_NQR_line_MHz": 2.11}, "O4": {"Vzz_1e21_V_per_m2": 12.5, "asymmetry": 0.13, "isotope": "17O", "quadrupole_coupling_size_MHz": 7.73, "highest_NQR_line_MHz": 2.31}}}, "ground_state": {"method": "r²SCAN+U", "program": "dft", "energy_above_hull_meV_per_atom": 6, "magnetic_order": "ferromagnetic", "kind_of_order_is_decided_in_this_method": false}, "notes_on_the_results": {"notes": ["In 10²¹ V/m², Vzz comes out as +10.2 (asymmetry 0.54) at Ce. That isn't given as a value, since the f shell may be partly filled, and this calculation can't be relied on for which of its orbitals are filled.", "By Löwdin's projections, As's p orbital along the axis of Vzz holds 0.67 electrons, and the two across it 0.67 each on average. These counts move charge from anions to cations, so they compare only between sites with like neighbours, and to about 0.03 electron. In our tests an imbalance of under 0.2 electron followed the gradient poorly.", "The remaining notes are on the crystal's structure and ground state.", "The crystal lies 6 meV per atom above another structure of this formula, one from the Materials Project in space group P2_1/c, which starts out like this one and relaxes to a lower minimum.", "The magnetic order is undecided, since the lowest states are too close to rank with confidence.", "The gap depends on the order: in r²SCAN+U and on the same k-points, another state, with opposed spins and no net moment, has a gap that is 0.05 eV wider.", "The electrons with a U may settle in several states, and this is the lowest that a search found in this cell.", "The lower structure of this formula is probably the crystal itself, calculated on other k-points, so the energy above the hull may be only their error."]}, "run_times": {"this_property": ["r²SCAN+U single point with electric field gradients (24 atoms, 126 k-points, spin-polarised): 80 s on 16 vCPUs (AMD EPYC).", "r²SCAN+U single point (24 atoms, 126 k-points, spin-polarised): 92 s on 16 vCPUs (AMD EPYC).", "Together these used 46 vCPU-minutes."]}}